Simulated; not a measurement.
{"material": "SrSnO₃/PbHfO₃ on LaInO₃(001)", "family": "junctions of perovskite oxides", "design": {"substrate": "LaInO3", "face": "001", "first": "SrSnO3", "second": "PbHfO3"}, "junction": "SrSnO₃/PbHfO₃ on LaInO₃(001)", "structure": "perovskite", "substrate": "LaInO₃", "face": "(001)", "method": {"program": "dft", "version": "0.2.0 for most permittivities and relaxations of superlattices", "settings": "PAW at 520 eV. Each layer is relaxed in r²SCAN as a strained bulk crystal. Its band edges are those of a dielectric-dependent hybrid, which is PBE0 with its share of exact exchange set once to the inverse of the layer's electronic permittivity in r²SCAN. r²SCAN adds the shifts from a finer k-mesh and from spin–orbit coupling. The potentials at the atoms of an r²SCAN superlattice line up the two layers, whose middles are held while the interfaces relax, and the barriers are the mean of its two interfaces'."}, "check_against_measurements": {"summary": "The barrier for holes was compared with five measured junctions (Schafranek et al., 2011; Treske et al., 2015; Baniecki et al., 2017; Kim et al., 2019; Hoffmann et al., 2026), which are too few for a verdict. Two of the five are photoemission values that their authors think 0.3 and 0.4 eV too small, and two more junctions were left out since laboratories disagree. Its mean error was 0.58 eV in a value, more than the measured values' mean size of 0.34 eV, and 0.43 eV in a change between two junctions, which beats predicting no change (0.73 eV) only through one of the five. Two barriers calculated as 1.1 eV were measured as 0.16 and 0.30 eV, and one calculated as −0.54 eV as 0.15 eV. HSE06, which hadn't been chosen beforehand, did better on the same five, with 0.37 eV in a value and 0.16 eV in a change. The barrier for electrons did worse than predicting no change, with a mean error of 1.2 eV on six junctions, whose values were derived from valence offsets and gaps, or from tunnelling fits that their authors call underestimates (Kim et al., 2017 and 2019; Cho et al., 2021). Alloys and the gaps are unchecked.", "properties": {"barrier for holes": {"bar": "missed, with too few cases, an error in a change of 0.43 eV, against a bar of 0.35 and 0.73 for predicting no change, and an error in a value of 0.58 eV, against a bar of 0.17", "least_change_taken_as_resolved": "0.75 eV"}}, "failed": {"barrier for electrons": "an error in a change of 0.83 eV, against a bar of 0.13 and 0.27 for predicting no change"}}, "warnings": "An alloy is one small ordered cell, the interfaces are undoped, and the atoms don't vibrate. Whether a layer could be grown, or would relax its strain, separate or take another structure, is untested. Each bulk layer keeps a centre of inversion, so a ferroelectric is calculated unpolarised. The superlattice's free planes can polarise. In five junctions with a titanate, barring their moves in the plane changed the r²SCAN line-up by up to 0.05 eV. Relaxed in the DFT code's r²SCAN, eleven alloys' lattice constants lay from 0.1% below to 0.8% above the interpolated ones, so an alloy's strains can be out by that much. Two B cations in equal amounts are in rock-salt order, whose gap may be far from a random alloy's. The layers share an AO plane at one interface and a BO₂ plane at the other, and the barriers are the mean of the two. Those planes leave no charge even where the cations' valences differ, so any electron gas is left out.", "definitions": "The barrier for electrons is the second layer's conduction edge less the first's, and that for holes is the first's valence edge less the second's. Of the four methods, the last is the result, and the only one that the check against measurements speaks of. The substrate only sets the lattice in the plane. Strain is positive under tension, against a lattice that in an alloy is interpolated linearly between calculated ones.", "barriers_from_the_first_layer_into_the_second_eV": {"r²SCAN": {"electrons": 1.246, "holes": -0.652}, "HSE06": {"electrons": 1.3, "holes": -1.024}, "dielectric-dependent hybrid": {"electrons": 1.129, "holes": -1.379}, "that hybrid with spin–orbit coupling": {"electrons": 0.769, "holes": -1.371}}, "calculated_alignment": "staggered (type II)", "layers": [{"material": "SrSnO₃", "is_an_ordered_model_of_an_alloy": false, "strains_along_the_cell_vectors_in_the_plane_percent": [2.03, 2.03], "principal_strains_in_the_plane_percent": [2.03, 2.03], "strain_along_the_growth_percent": -1.48, "mean_bonds_A": {"Sn–O": 2.078}, "mean_B_O_B_angles_degrees": {"in the plane": 159.9, "across the plane": 155.3}, "electronic_permittivity_r2scan": 4.06, "share_of_exact_exchange": 0.246, "orbitals_of_the_edges_r2scan": {"valence": {"O 2p": 0.992, "Sr 4p": 0.005}, "conduction": {"O 2s": 0.223, "O 2p": 0.231, "Sn 5s": 0.447, "Sr 4s": 0.007, "Sr 5s": 0.091}}, "gap_eV": {"r²SCAN": 2.362, "HSE06": 3.249, "dielectric-dependent hybrid": 3.93, "that hybrid with spin–orbit coupling": 3.935}, "structure_before_relaxing_A": {"symbols": ["O", "O", "O", "O", "O", "O", "O", "O", "O", "O", "O", "O", "Sn", "Sn", "Sn", "Sn", "Sr", "Sr", "Sr", "Sr"], "cell": [[5.839, 0.0, 0.0], [0.0, 5.839, 0.0], [0.0, 0.0, 7.997134]], "positions": [[1.313775, 1.605725, -0.199917], [4.233275, 1.313775, 0.199917], [1.605725, 4.525225, -0.199917], [4.525225, 4.233275, 0.199917], [0.291966, 0.0, 1.999283], [2.627534, 2.9195, 1.999283], [1.313775, 1.605725, 4.198484], [4.233275, 1.313775, 3.79865], [1.605725, 4.525225, 4.198484], [4.525225, 4.233275, 3.79865], [-0.291966, 0.0, 5.99785], [3.211466, 2.9195, 5.99785], [0.0, 0.0, 0.0], [2.9195, 2.9195, 0.0], [0.0, 0.0, 3.998567], [2.9195, 2.9195, 3.998567], [2.9195, 0.0, 1.999283], [0.0, 2.9195, 1.999283], [2.9195, 0.0, 5.99785], [0.0, 2.9195, 5.99785]]}, "structure_after_relaxing_A": {"symbols": ["O", "O", "O", "O", "O", "O", "O", "O", "O", "O", "O", "O", "Sn", "Sn", "Sn", "Sn", "Sr", "Sr", "Sr", "Sr"], "cell": [[5.839, 0.0, 0.0], [0.0, 5.839, 0.0], [0.0, 0.0, 7.974003]], "positions": [[1.307789, 1.60917, 7.676494], [4.227289, 1.31033, 0.297509], [1.611711, 4.52867, 7.676494], [4.531211, 4.22983, 0.297509], [0.425934, 0.091807, 1.993501], [2.493566, 3.011307, 1.993501], [1.307789, 1.60917, 4.284511], [4.227289, 1.31033, 3.689492], [1.611711, 4.52867, 4.284511], [4.531211, 4.22983, 3.689492], [5.413066, -0.091807, 5.980503], [3.345434, 2.827693, 5.980503], [-0.0, 0.0, 0.0], [2.9195, 2.9195, 0.0], [0.0, 0.0, 3.987002], [2.9195, 2.9195, 3.987002], [2.951391, -0.149058, 1.993501], [-0.031891, 2.770442, 1.993501], [2.887609, 0.149058, 5.980503], [0.031891, 3.068558, 5.980503]]}}, {"material": "PbHfO₃", "is_an_ordered_model_of_an_alloy": false, "strains_along_the_cell_vectors_in_the_plane_percent": [0.43, 0.43], "principal_strains_in_the_plane_percent": [0.43, 0.43], "strain_along_the_growth_percent": -0.48, "mean_bonds_A": {"Hf–O": 2.091}, "mean_B_O_B_angles_degrees": {"in the plane": 160.2, "across the plane": 158.4}, "electronic_permittivity_r2scan": 5.76, "share_of_exact_exchange": 0.174, "orbitals_of_the_edges_r2scan": {"valence": {"O 2p": 0.767, "Pb 6s": 0.223, "Pb 6p": 0.005}, "conduction": {"O 2s": 0.149, "O 2p": 0.059, "Hf 5s": 0.01, "Hf 6s": 0.006, "Hf 5d": 0.059, "Pb 6p": 0.719}}, "gap_eV": {"r²SCAN": 2.956, "HSE06": 3.525, "dielectric-dependent hybrid": 3.68, "that hybrid with spin–orbit coupling": 3.333}, "structure_before_relaxing_A": {"symbols": ["O", "O", "O", "O", "O", "O", "O", "O", "O", "O", "O", "O", "Hf", "Hf", "Hf", "Hf", "Pb", "Pb", "Pb", "Pb"], "cell": [[5.839, 0.0, 0.0], [0.0, 5.839, 0.0], [0.0, 0.0, 8.20086]], "positions": [[1.313775, 1.605725, -0.205027], [4.233275, 1.313775, 0.205027], [1.605725, 4.525225, -0.205027], [4.525225, 4.233275, 0.205027], [0.291942, 0.0, 2.050215], [2.627558, 2.9195, 2.050215], [1.313775, 1.605725, 4.305457], [4.233275, 1.313775, 3.895403], [1.605725, 4.525225, 4.305457], [4.525225, 4.233275, 3.895403], [-0.291942, 0.0, 6.150645], [3.211442, 2.9195, 6.150645], [0.0, 0.0, 0.0], [2.9195, 2.9195, 0.0], [0.0, 0.0, 4.10043], [2.9195, 2.9195, 4.10043], [2.9195, 0.0, 2.050215], [0.0, 2.9195, 2.050215], [2.9195, 0.0, 6.150645], [0.0, 2.9195, 6.150645]]}, "structure_after_relaxing_A": {"symbols": ["O", "O", "O", "O", "O", "O", "O", "O", "O", "O", "O", "O", "Hf", "Hf", "Hf", "Hf", "Pb", "Pb", "Pb", "Pb"], "cell": [[5.839, 0.0, 0.0], [0.0, 5.839, 0.0], [0.0, 0.0, 8.182287]], "positions": [[1.321374, 1.596707, 7.878526], [4.240874, 1.322793, 0.303762], [1.598126, 4.516207, 7.878526], [4.517626, 4.242293, 0.303762], [0.388986, 0.024381, 2.045572], [2.530514, 2.943881, 2.045572], [1.321374, 1.596707, 4.394905], [4.240874, 1.322793, 3.787382], [1.598126, 4.516207, 4.394905], [4.517626, 4.242293, 3.787382], [5.450014, -0.024381, 6.136715], [3.308486, 2.895119, 6.136715], [0.0, -0.0, -0.0], [2.9195, 2.9195, -0.0], [0.0, -0.0, 4.091144], [2.9195, 2.9195, 4.091144], [2.979237, -0.038342, 2.045572], [-0.059737, 2.881158, 2.045572], [2.859763, 0.038342, 6.136715], [0.059737, 2.957842, 6.136715]]}}], "superlattice": {"thicknesses_A": {"PbHfO₃": 22.5, "SrSnO₃": 25.9}, "atoms_held": [1, 3, 6, 8, 11, 14, 17, 20, 23, 26, 29, 31, 34, 36, 39, 42, 45, 48, 51, 53, 56, 59, 63, 66, 70, 73, 76, 79, 82, 85, 89, 92, 95, 98, 102, 105, 108, 111, 115, 118], "structure_before_relaxing_A": {"symbols": ["O", "O", "O", "O", "O", "O", "O", "O", "O", "O", "O", "O", "O", "O", "O", "O", "O", "O", "O", "O", "O", "O", "O", "O", "O", "O", "O", "O", "O", "O", "O", "O", "O", "Hf", "Hf", "Hf", "Hf", "Hf", "Hf", "Hf", "Hf", "Hf", "Hf", "Hf", "Pb", "Pb", "Pb", "Pb", "Pb", "Pb", "Pb", "Pb", "Pb", "Pb", "Pb", "O", "O", "O", "O", "O", "O", "O", "O", "O", "O", "O", "O", "O", "O", "O", "O", "O", "O", "O", "O", "O", "O", "O", "O", "O", "O", "O", "O", "O", "O", "O", "O", "O", "O", "O", "O", "O", "O", "O", "Sn", "Sn", "Sn", "Sn", "Sn", "Sn", "Sn", "Sn", "Sn", "Sn", "Sn", "Sn", "Sn", "Sr", "Sr", "Sr", "Sr", "Sr", "Sr", "Sr", "Sr", "Sr", "Sr", "Sr", "Sr", "Sr"], "cell": [[5.839, 0.0, 0.0], [0.0, 5.839, 0.0], [0.0, 0.0, 48.416799]], "positions": [[1.321374, 1.596707, 48.113038], [1.321374, 1.596707, 7.878526], [1.321374, 1.596707, 16.060813], [4.240874, 1.322793, 8.486049], [4.240874, 1.322793, 16.668336], [1.598126, 4.516207, 48.113038], [1.598126, 4.516207, 7.878526], [1.598126, 4.516207, 16.060813], [4.517626, 4.242293, 8.486049], [4.517626, 4.242293, 16.668336], [0.388986, 0.024381, 2.045572], [0.388986, 0.024381, 10.227859], [0.388986, 0.024381, 18.410146], [2.530514, 2.943881, 2.045572], [2.530514, 2.943881, 10.227859], [2.530514, 2.943881, 18.410146], [1.321374, 1.596707, 4.394905], [1.321374, 1.596707, 12.577192], [1.321374, 1.596707, 20.759479], [4.240874, 1.322793, 3.787382], [4.240874, 1.322793, 11.969669], [4.240874, 1.322793, 20.151956], [1.598126, 4.516207, 4.394905], [1.598126, 4.516207, 12.577192], [1.598126, 4.516207, 20.759479], [4.517626, 4.242293, 3.787382], [4.517626, 4.242293, 11.969669], [4.517626, 4.242293, 20.151956], [5.450014, 5.814619, 6.136715], [5.450014, 5.814619, 14.319002], [3.308486, 2.895119, 6.136715], [3.308486, 2.895119, 14.319002], [3.308486, 2.895119, 22.501289], [0.0, 0.0, -0.0], [0.0, 0.0, 8.182287], [0.0, 0.0, 16.364574], [2.9195, 2.9195, 8.182287], [2.9195, 2.9195, 16.364574], [0.0, 0.0, 4.091144], [0.0, 0.0, 12.273431], [0.0, 0.0, 20.455718], [2.9195, 2.9195, 4.091144], [2.9195, 2.9195, 12.273431], [2.9195, 2.9195, 20.455718], [2.979237, 5.800658, 2.045572], [2.979237, 5.800658, 10.227859], [2.979237, 5.800658, 18.410146], [5.779263, 2.881158, 2.045572], [5.779263, 2.881158, 10.227859], [5.779263, 2.881158, 18.410146], [2.859763, 0.038342, 6.136715], [2.859763, 0.038342, 14.319002], [0.059737, 2.957842, 6.136715], [0.059737, 2.957842, 14.319002], [0.059737, 2.957842, 22.501289], [1.307789, 1.60917, 24.197281], [1.307789, 1.60917, 32.171284], [1.307789, 1.60917, 40.145287], [4.227289, 1.31033, 24.792299], [4.227289, 1.31033, 32.766302], [4.227289, 1.31033, 40.740305], [4.227289, 1.31033, 0.297509], [1.611711, 4.52867, 24.197281], [1.611711, 4.52867, 32.171284], [1.611711, 4.52867, 40.145287], [4.531211, 4.22983, 24.792299], [4.531211, 4.22983, 32.766302], [4.531211, 4.22983, 40.740305], [4.531211, 4.22983, 0.297509], [0.425934, 0.091807, 26.488291], [0.425934, 0.091807, 34.462294], [0.425934, 0.091807, 42.436297], [2.493566, 3.011307, 26.488291], [2.493566, 3.011307, 34.462294], [2.493566, 3.011307, 42.436297], [1.307789, 1.60917, 28.779301], [1.307789, 1.60917, 36.753304], [1.307789, 1.60917, 44.727307], [4.227289, 1.31033, 28.184282], [4.227289, 1.31033, 36.158285], [4.227289, 1.31033, 44.132288], [1.611711, 4.52867, 28.779301], [1.611711, 4.52867, 36.753304], [1.611711, 4.52867, 44.727307], [4.531211, 4.22983, 28.184282], [4.531211, 4.22983, 36.158285], [4.531211, 4.22983, 44.132288], [5.413066, 5.747193, 22.50129], [5.413066, 5.747193, 30.475293], [5.413066, 5.747193, 38.449296], [5.413066, 5.747193, 46.423299], [3.345434, 2.827693, 30.475293], [3.345434, 2.827693, 38.449296], [3.345434, 2.827693, 46.423299], [0.0, 0.0, 24.49479], [0.0, 0.0, 32.468793], [0.0, 0.0, 40.442796], [2.9195, 2.9195, 24.49479], [2.9195, 2.9195, 32.468793], [2.9195, 2.9195, 40.442796], [2.9195, 2.9195, -0.0], [0.0, 0.0, 28.481792], [0.0, 0.0, 36.455795], [0.0, 0.0, 44.429798], [2.9195, 2.9195, 28.481792], [2.9195, 2.9195, 36.455795], [2.9195, 2.9195, 44.429798], [2.951391, 5.689942, 26.488291], [2.951391, 5.689942, 34.462294], [2.951391, 5.689942, 42.436297], [5.807109, 2.770442, 26.488291], [5.807109, 2.770442, 34.462294], [5.807109, 2.770442, 42.436297], [2.887609, 0.149058, 22.50129], [2.887609, 0.149058, 30.475293], [2.887609, 0.149058, 38.449296], [2.887609, 0.149058, 46.423299], [0.031891, 3.068558, 30.475293], [0.031891, 3.068558, 38.449296], [0.031891, 3.068558, 46.423299]]}, "structure_after_relaxing_A": {"symbols": ["O", "O", "O", "O", "O", "O", "O", "O", "O", "O", "O", "O", "O", "O", "O", "O", "O", "O", "O", "O", "O", "O", "O", "O", "O", "O", "O", "O", "O", "O", "O", "O", "O", "Hf", "Hf", "Hf", "Hf", "Hf", "Hf", "Hf", "Hf", "Hf", "Hf", "Hf", "Pb", "Pb", "Pb", "Pb", "Pb", "Pb", "Pb", "Pb", "Pb", "Pb", "Pb", "O", "O", "O", "O", "O", "O", "O", "O", "O", "O", "O", "O", "O", "O", "O", "O", "O", "O", "O", "O", "O", "O", "O", "O", "O", "O", "O", "O", "O", "O", "O", "O", "O", "O", "O", "O", "O", "O", "O", "Sn", "Sn", "Sn", "Sn", "Sn", "Sn", "Sn", "Sn", "Sn", "Sn", "Sn", "Sn", "Sn", "Sr", "Sr", "Sr", "Sr", "Sr", "Sr", "Sr", "Sr", "Sr", "Sr", "Sr", "Sr", "Sr"], "cell": [[5.839, 0.0, 0.0], [0.0, 5.839, 0.0], [0.0, 0.0, 48.416799]], "positions": [[1.36956, 1.559143, 48.115197], [1.321374, 1.596707, 7.878526], [1.366571, 1.546057, 16.056317], [4.240874, 1.322793, 8.486049], [4.243622, 1.31833, 16.6306], [1.55981, 4.471075, 48.111271], [1.598126, 4.516207, 7.878526], [1.552523, 4.464785, 16.060517], [4.517626, 4.242293, 8.486049], [4.517887, 4.235924, 16.630219], [0.28091, -0.142108, 2.04979], [0.388986, 0.024381, 10.227859], [0.311031, -0.131817, 18.421203], [2.622863, 2.778501, 2.031704], [2.530514, 2.943881, 10.227859], [2.609692, 2.788296, 18.41939], [1.378736, 1.531137, 4.384409], [1.321374, 1.596707, 12.577192], [1.383449, 1.532457, 20.766214], [4.224614, 1.295364, 3.845825], [4.240874, 1.322793, 11.969669], [4.213637, 1.286786, 20.247932], [1.535911, 4.447644, 4.390304], [1.598126, 4.516207, 12.577192], [1.569104, 4.481712, 20.778668], [4.525749, 4.218316, 3.84754], [4.517626, 4.242293, 11.969669], [4.519422, 4.233235, 20.211959], [5.448093, 5.73337, 6.140807], [5.450014, 5.814619, 14.319002], [3.301449, 2.817309, 6.133302], [3.308486, 2.895119, 14.319002], [3.283449, 2.852307, 22.509674], [0.034821, 0.046514, -0.002011], [0.0, 0.0, 8.182287], [-0.001593, 0.035413, 16.353307], [2.9195, 2.9195, 8.182287], [2.921092, 2.951794, 16.353869], [0.000439, 0.049814, 4.108985], [0.0, 0.0, 12.273431], [0.014558, 0.049063, 20.478405], [2.918526, 2.968637, 4.100872], [2.9195, 2.9195, 12.273431], [2.912482, 2.966994, 20.473596], [3.002975, 6.092232, 2.029228], [2.979237, 5.800658, 10.227859], [2.989508, 6.083389, 18.432906], [5.759859, 3.181766, 2.028845], [5.779263, 2.881158, 10.227859], [5.764511, 3.175092, 18.42157], [2.870411, 0.180022, 6.126603], [2.859763, 0.038342, 14.319002], [0.054537, 3.100842, 6.126856], [0.059737, 2.957842, 14.319002], [0.093288, 3.066919, 22.527845], [1.320546, 1.594187, 24.213634], [1.307789, 1.60917, 32.171284], [1.307997, 1.609154, 40.141312], [4.219821, 1.304972, 24.812887], [4.227289, 1.31033, 32.766302], [4.227825, 1.309451, 40.737084], [4.224129, 1.310066, 0.221678], [1.597594, 4.51925, 24.200047], [1.611711, 4.52867, 32.171284], [1.612191, 4.528565, 40.141324], [4.510364, 4.246915, 24.83477], [4.531211, 4.22983, 32.766302], [4.532367, 4.229151, 40.736825], [4.520074, 4.221368, 0.230269], [0.427488, 0.094141, 26.492786], [0.425934, 0.091807, 34.462294], [0.429637, 0.092808, 42.427732], [2.487291, 3.010881, 26.494551], [2.493566, 3.011307, 34.462294], [2.492975, 3.01268, 42.429785], [1.308126, 1.609112, 28.782944], [1.307789, 1.60917, 36.753304], [1.311732, 1.60822, 44.717291], [4.227842, 1.312028, 28.190328], [4.227289, 1.31033, 36.158285], [4.224972, 1.305208, 44.126866], [1.611612, 4.529832, 28.782795], [1.611711, 4.52867, 36.753304], [1.616233, 4.52866, 44.717505], [4.53122, 4.22967, 28.191106], [4.531211, 4.22983, 36.158285], [4.536685, 4.2231, 44.126413], [5.436629, 5.759567, 22.508544], [5.412279, 5.747533, 30.47729], [5.413066, 5.747193, 38.449296], [5.452825, 5.764206, 46.404582], [3.345487, 2.827707, 30.477453], [3.345434, 2.827693, 38.449296], [3.34536, 2.837895, 46.412491], [-0.015562, -0.002415, 24.501905], [0.0, 0.0, 32.468793], [0.000666, -0.000418, 40.438277], [2.935741, 2.918058, 24.50628], [2.9195, 2.9195, 32.468793], [2.919802, 2.919019, 40.439964], [2.905059, 2.952201, -0.001335], [-0.000632, 0.000417, 28.485284], [0.0, 0.0, 36.455795], [0.002802, -0.002059, 44.415207], [2.91895, 2.920006, 28.485934], [2.9195, 2.9195, 36.455795], [2.921674, 2.917406, 44.42204], [2.945985, 5.692317, 26.506634], [2.951391, 5.689942, 34.462294], [2.952295, 5.687542, 42.429692], [5.80868, 2.771014, 26.496742], [5.807109, 2.770442, 34.462294], [5.808865, 2.768871, 42.428322], [2.896243, 0.144299, 22.504521], [2.887654, 0.149627, 30.478769], [2.887609, 0.149058, 38.449296], [2.912867, 0.14107, 46.40225], [0.0312, 3.068797, 30.477441], [0.031891, 3.068558, 38.449296], [0.03159, 3.067838, 46.400567]]}}, "run_times": ["r²SCAN relaxation of a strained layer in the DFT code, 4 runs (20 atoms): 37 to 68 s each on 16 vCPUs (AMD EPYC).", "r²SCAN bands and permittivity of a strained layer in the DFT code, 2 runs (20 atoms): 98 to 465 s each on 16 vCPUs (AMD EPYC, Intel Xeon).", "r²SCAN, HSE06, dielectric-dependent hybrid and spin–orbit levels of a strained layer in the DFT code, 2 runs (20 atoms): 161 to 209 s each on 16 vCPUs (AMD EPYC).", "r²SCAN relaxation of the superlattice (120 atoms): 387 s on 16 vCPUs (Intel Xeon)."]}